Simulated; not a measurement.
{"formula": "ZrTiBr6", "space_group": "P-1", "property": "Bader charges", "method": {"name": "r²SCAN+U+rVV10 (U = 1.4 eV on Ti), with Bader's analysis of the density", "program": "our DFT code", "known_error": "In our tests on over 100 crystals, our DFT code's and VASP's mean charges of an element differed by 0.01 e in the median, and by about 0.3 e at most, in perchlorates, where our DFT code's match a calculation with all the electrons."}, "notes": ["A Bader charge is not an oxidation state: in a salt it's usually smaller, and in an alloy it also counts how the atoms share the space.", "Our own script averages the atoms' charges, and gives any maximum of the density on a bond between two like atoms of a non-metal or metalloid to those atoms.", "The remaining notes are on the crystal's structure and ground state.", "The crystal's structure is within 0.1 Å of space group C2/m.", "In our tests on five chlorides and bromides, the gap in r²SCAN with a U was up to 1.5 eV too narrow.", "r²SCAN+U+rVV10 can choose the wrong magnetic order, or give one to a crystal that really has none.", "With a U, an order of the d orbitals can distort a crystal far more than it really does."], "values": {"mean_charges_e": {"Zr": 2.18, "Ti": 1.53, "Br": -0.62}, "mean_basin_volumes_Å3": {"Zr": 12.8, "Ti": 11.7, "Br": 36.5}}, "structure": {"cell": {"a": 6.633, "b": 9.222, "c": 9.238, "alpha": 76.96, "beta": 68.97, "gamma": 68.97}, "sites": [["Zr", "2i", 0.2446, 0.7516, 0.7486], ["Ti", "1a", 0, 0, 0], ["Ti", "1h", 0.5, 0.5, 0.5], ["Br", "2i", 0.0344, 0.9661, 0.2873], ["Br", "2i", 0.0356, 0.2849, 0.9671], ["Br", "2i", 0.0514, 0.6267, 0.6269], ["Br", "2i", 0.4436, 0.874, 0.8722], ["Br", "2i", 0.4689, 0.2138, 0.5337], ["Br", "2i", 0.4702, 0.5323, 0.214]], "relaxed_in": "r²SCAN+U+rVV10 (U = 1.4 eV on Ti)", "starting_structure": "a calculated one from the Open Quantum Materials Database"}, "ground_state": {"method": "r²SCAN+U+rVV10", "program": "our DFT code", "energy_above_hull_meV_per_atom": 0, "magnetic_order": "ferrimagnetic"}, "notes_on_the_results": {"notes": ["The remaining notes are on the crystal's structure and ground state.", "The crystal's relaxation began in space group P-31m with 8 atoms in the primitive cell, and didn't keep that symmetry.", "Its opposed Ti moments are equal, as in an antiferromagnet, and it counts as ferrimagnetic only because no symmetry relates their sites."]}, "run_times": {"this_property": ["Our DFT code, r²SCAN+U+rVV10 single point with Bader charges (16 atoms, 96 k-points, spin-polarised): 79 s on 16 vCPUs (Intel Xeon)."]}}